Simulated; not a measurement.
{"property": "core-level binding energies and their shifts (XPS)", "surface": "Ru(0001), with a quarter layer of O in hcp hollows (2×2)", "species": "B2H6 (diborane), adsorbed whole. 1 of its H is bonded to 1 Ru of the surface; 1 of its B is bonded to 1 Ru of the surface.", "structure_from": "r²SCAN+rVV10 in our DFT code relaxed it, after a search with a learned potential. It's the lowest structure found in which the adsorbate stays whole, but the search also met a lower product of a reaction. In that functional it lies at -0.87 eV from the clean slab and the free adsorbate.", "series": ["Core levels after adsorption of B2H6 on metals with adsorbed O, changing the metal, with its usual cover of O", "Core levels after adsorption of B2H6 on the metals, nitrides and oxides that meet in selective deposition, changing the surface", "Core levels after adsorption of B2H6 on Ru(0001), changing how the surface is ended"], "slab": "The slab was cut from the bulk crystal, with 4 atomic layers. The lowest 2 are held at the bulk's places. Here its cell has 64 Ru, 4 O, 2 B and 6 H in all, on 1.01 nm², which makes 0.99 of the added species per nm².", "definition": "A binding energy is the energy that takes one electron out of that atom's core shell, with the other electrons relaxed and the nuclei held, as in the main line of an X-ray photoelectron spectrum (XPS). It counts from the Fermi level. For a shift from a gas, the clean face's work function is added. A shift is this line less the other, so that a positive one is a higher binding energy. Its initial-state part is the change in the depth of the shell's Kohn–Sham level without a hole, and its final-state part is the rest, which is negative where the hole is better screened. Satellites, multiplets and vibrations are left out.", "method": "Plane-wave PAW DFT in VASP 6.6.1, in r²SCAN, RPBE and PBEsol, all on that one structure, with a cutoff of 450 eV, real-space projectors, Gaussian smearing of 0.15 eV, a shifted 3×3 mesh, and the Coulomb kernel cut off across the vacuum. The PAW files are Ru, O, B and H. Each energy is the difference of two self-consistent total energies, with and without the hole (ΔSCF). The hole is spherical and has no spin, and the rest of the core is frozen. The runs have no spin. The electron goes to the Fermi level. Our own classical correction, for a charge and its mirror image with the calculated dipole, takes out the repulsion of the hole's periodic images. Charges are Bader's, from critic2, and count the hole's own. They're only a rough guide to a shift, since a hole makes its atom's basin swell, and the border between two atoms of one element moves easily. So a species' gain of Bader electrons overstates what the hole draws from the slab, most of all where its atom is bonded to the surface. A bond here is a distance within about 0.4 Å of the sum of two covalent radii.", "scale": "The calculation gives only differences, so each functional is made to match one measured line of each element, which no shift depends on: B 1s at 199.98 eV in BCl3 gas (as given by Beach, 1985); Ru 3d5/2 at 280 eV from the Fermi level in ruthenium (as given by the X-Ray Data Booklet).", "known_errors": "Our lab check was on faces of metals, clean and with atoms or small molecules. r²SCAN missed 19 measured shifts of the substrate's own top atoms by 0.07 eV on average, or 20% of their mean size (RPBE by 0.06 eV and PBEsol by 0.06 eV), and by 0.1 at most, and had the right sign in 15 of the 15 of 0.2 eV or more. It missed 34 binding energies by 0.20 eV on average, or 0.05% (RPBE by 0.26 eV and PBEsol by 0.27 eV), and by 0.7 at most. In a change of those from one species or surface to another it missed by 0.29 eV, or 23% of the changes' mean size. That met our own marks. It had no case like this one, with such a species on this sort of substrate, so these values' errors may be larger. On the molecules by which we chose the PAW files, r²SCAN's shifts differed on average from those of all-electron PySCF, whose whole core relaxes, by 0.10 eV for B (3%; 5 molecules; 0.12 eV in the final-state part alone) and 0.34 eV for Ru (5%; 3 molecules; 0.07 eV in the final-state part alone). In tests on Al, Cu or Ru, a line moved by 0.02 eV on average and 0.07 at most with the holes twice as far apart, at the same coverage (6 holes, in PBEsol); by 0.01 eV on average and 0.02 at most with a finer k-mesh (6 holes, in PBEsol); by 0.04 eV on average and 0.14 at most with a cutoff of 600 eV and exact projectors (6 holes, in r²SCAN). At the top of a tall species the holes' distance moved one by 0.11 eV. No thicker slab of a metal was tested. No shift of a surface species from a free molecule was checked against measurements, and such a one also has the error of the face's vacuum level. The lines are for this coverage, and include the field of the species in the other cells. In three PBEsol tests outside metals, a quarter of the coverage moved a line by 0.14 to 0.37 eV, or 14 to 27% of the species' change to the vacuum level. A line also depends on its structure: bonds 0.02 Å shorter moved one molecule's Hf 4f by 0.22 eV.", "substrate": {"about": "Its own lines are of a hole in a supercell of 96 atoms of the bulk crystal, at the slab's calculated lattice. The scales' crystals have lattices of their own, so even a pure metal's line can differ a little from the one that sets its scale.", "binding_energy_eV": {"Ru 3d5/2": {"r²SCAN": 279.99, "RPBE": 280.0, "PBEsol": 279.99}}, "clean_face's_work_function_eV": {"r²SCAN": 5.21, "RPBE": 5.02, "PBEsol": 5.3}, "work_function_with_the_species_in_r²SCAN_eV": 4.89}, "lines": [{"line": "B 1s", "atom": "B1", "which_is": "B in B2H6, bonded to 4 H and B, and to Ru of the surface", "atoms_like_it_with_itself": 1, "bond_lengths_ang": {"H": [1.18, 1.26, 1.3, 1.33], "B": [1.74], "surface Ru": [2.6]}, "height_over_the_clean_face's_outermost_heavy_atom_ang": 1.4, "binding_energy_eV": {"r²SCAN": 189.78, "RPBE": 190.07, "PBEsol": 189.9}, "shifts": [{"from": "free B2H6's B bonded to 4 H and B", "eV": {"r²SCAN": -1.81, "RPBE": -2.01, "PBEsol": -1.81}, "initial-state_part_in_r²SCAN_eV": 1.48, "final-state_part_in_r²SCAN_eV": -3.29}], "in_r²SCAN": {"bader_charge_without_and_with_the_hole_e": [1.77, -0.21], "species'_gain_of_bader_electrons_with_the_hole": 0.74, "correction_for_the_hole's_images_already_included_eV": -0.01}}, {"line": "B 1s", "atom": "B2", "which_is": "B in B2H6, bonded to 4 H and B", "atoms_like_it_with_itself": 1, "bond_lengths_ang": {"H": [1.19, 1.19, 1.32, 1.33], "B": [1.74]}, "height_over_the_clean_face's_outermost_heavy_atom_ang": 2.5, "binding_energy_eV": {"r²SCAN": 189.23, "RPBE": 189.52, "PBEsol": 189.3}, "shifts": [{"from": "free B2H6's B bonded to 4 H and B", "eV": {"r²SCAN": -2.36, "RPBE": -2.56, "PBEsol": -2.41}, "initial-state_part_in_r²SCAN_eV": 0.61, "final-state_part_in_r²SCAN_eV": -2.97}], "in_r²SCAN": {"bader_charge_without_and_with_the_hole_e": [1.81, -0.19], "species'_gain_of_bader_electrons_with_the_hole": 0.76, "correction_for_the_hole's_images_already_included_eV": -0.04}}, {"line": "Ru 3d5/2", "atom": "Ru3", "which_is": "surface Ru bonded to H and 9 Ru, and to B of the species", "atoms_like_it_with_itself": 1, "bond_lengths_ang": {"H": [1.77], "Ru": "2.59 to 2.72", "species B": [2.6]}, "height_over_the_clean_face's_outermost_heavy_atom_ang": -1.2, "binding_energy_eV": {"r²SCAN": 279.62, "RPBE": 279.65, "PBEsol": 279.67}, "shifts": [{"from": "the substrate's own line", "eV": {"r²SCAN": -0.37, "RPBE": -0.34, "PBEsol": -0.32}, "initial-state_part_in_r²SCAN_eV": -0.39, "final-state_part_in_r²SCAN_eV": 0.02}], "in_r²SCAN": {"bader_charge_without_and_with_the_hole_e": [0.01, -0.27], "correction_for_the_hole's_images_already_included_eV": 0.0}}], "agreement_of_the_functionals": {"shifts_whose_sign_they_agree_on": 3, "shifts_whose_sign_they_disagree_on": 0, "their_mean_span": "0.15 eV, or 10% of the shifts' mean size"}, "clean_face's_top_atoms'_binding_energies_in_r²SCAN_eV": ["Ru bonded to O and 9 Ru, 1.1 Å deep: 280.10", "Ru bonded to 9 Ru, 1.2 Å deep: 279.49", "Ru bonded to 12 Ru, 3.2 Å deep: 280.20"], "structure": {"about": "In Å, with z along the outward normal. The atoms with lines are numbered, and the rest of the species and the slab's nearest atoms follow.", "cell_ang": [[10.788, 0.0, 0.0], [-5.394, 9.343, 0.0], [0.0, 0.0, 21.0]], "atoms": ["B1 0.00 0.00 0.00", "B2 1.03 0.92 1.06", "Ru3 0.33 -0.22 -2.57", "H 0.65 -0.64 -0.88", "H 0.79 -0.37 1.00", "H -1.11 -0.29 0.28", "H 0.57 1.33 2.07", "H 0.22 1.28 0.07", "H 2.15 1.13 0.72", "O 0.33 2.91 -1.40", "Ru 1.69 0.57 -4.62", "Ru 0.32 -1.81 -4.62", "O -2.38 -1.80 -1.42", "Ru -1.05 0.57 -4.63", "Ru 3.03 -0.13 -2.54", "O 3.03 -1.78 -1.40", "Ru -2.38 -0.13 -2.54", "Ru 1.60 -2.61 -2.54", "Ru -1.10 2.08 -2.54", "Ru 1.76 2.08 -2.54", "Ru -0.95 -2.62 -2.54"]}, "run_times": ["the ground state of a slab in VASP, in PBEsol and then RPBE and then r²SCAN (76 atoms): 1,068 s on 16 vCPUs (AMD EPYC).", "a core hole of a slab in VASP, in PBEsol and then RPBE and then r²SCAN, 3 runs (76 atoms): 1,399 to 1,894 s each on 16 vCPUs (AMD EPYC, Intel Xeon)."]}